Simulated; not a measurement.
{"formula": "Ba2Pd6AlAs", "space_group": "R-3m", "property": "plasma frequency and Fermi velocity", "method": {"name": "r²SCAN", "program": "The DFT code and BoltzTraP2 26.3.1", "known_error": "In our tests on 28 metals, its plasma frequencies missed the measured ones by 13% in the median and were mostly too high, most of all in the magnets Fe and FeSn, at 1.7 and 2.6 times the measured."}, "notes": ["BoltzTraP2 interpolated the bands from 781 irreducible k-points. The sums over the Fermi surface are at 300 K, without spin–orbit coupling. The plasma frequency is Drude's, unscreened. All electrons are taken to have one mean free path λ, which isn't calculated. Correlations that make electrons heavier are left out."], "caution": "Some of these results are doubtful; see the notes after them.", "structure": {"cell": {"a": 6.682, "c": 17.016}, "sites": [["Ba", "6c", 0, 0, 0.2838], ["Pd", "18h", 0.1356, 0.8644, 0.1142], ["Al", "3a", 0, 0, 0], ["As", "3b", 0, 0, 0.5]], "relaxed_in": "r²SCAN", "starting_structure": "a calculated one from the Alexandria database"}, "values": {"plasma_frequency_eV": 0.66, "rms_fermi_velocity_1e5_m_per_s": 2.04, "resistivity_times_mean_free_path_1e-16_ohm_m2": 299, "lowest_plasma_frequency_eV": 0.48, "highest_plasma_frequency_eV": 0.74, "resistivity_times_mean_free_path_along_best_axis_1e-16_ohm_m2": 249, "resistivity_times_mean_free_path_along_worst_axis_1e-16_ohm_m2": 495}, "ground_state": {"method": "r²SCAN", "program": "dft", "energy_above_hull_meV_per_atom": 68, "magnetic_order": "none"}, "notes_on_the_results": {"notes": ["The plasma frequency is 0.74 eV in the ab plane and 0.48 along c, with a root mean square of 0.66. On their own k-mesh, these sums have 0.089 states per eV and atom at the Fermi level.", "The resistivity times λ is 249 × 10⁻¹⁶ Ω m² in the ab plane and 495 along c, with a harmonic mean of 299.", "In this method it has few carriers, whose number rests on a slight overlap of the bands, so these figures are only rough.", "The remaining notes are on the crystal's structure and ground state.", "The ground state's bands, in r²SCAN, touch or overlap only slightly, and that functional can close a real gap."]}, "run_times": {"this_property": ["r²SCAN single point with band energies (10 atoms, 6×6×6 k-mesh, bands at 44 k-points): 24 s on 4 vCPUs (AMD EPYC).", "r²SCAN single point with band energies, 6 runs (10 atoms, 6×6×6 k-mesh): from 10 s (bands at 111 k-points) to 33 s (bands at 320 k-points) on 16 vCPUs (AMD EPYC), summing to 1.9 min.", "BoltzTraP2, band interpolation and Boltzmann transport, 4 runs (10 atoms, 4 bands): from 2 s (44 irreducible k-points) to 4 s (781 irreducible k-points) on 4 vCPUs (AMD EPYC), summing to 13 s.", "Together these used 32 vCPU-minutes."]}}